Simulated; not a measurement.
{"formula": "MgSe", "space_group": "F-43m", "property": "pair of antisites", "of": {"defect": "Mg and Se on each other's sites", "charge": 0}, "method": {"name": "r²SCAN+rVV10 supercell, relaxed in a fixed cell", "program": "dft", "known_error": "It wasn't checked against measurement; in our tests larger cells changed it by up to 0.52 eV, and may change it by more where the two atoms aren't neighbours or leave their sites."}, "notes": ["DFT relaxed at least one pair, and any others may have been relaxed only by a learned potential (PET-OMat).", "Only the neutral defect was calculated, though in a crystal with a gap a charged one may cost less.", "The remaining notes are on the crystal's structure and ground state.", "The gap in r²SCAN+rVV10 is typically 20 to 30% too narrow, by our tests."], "caution": "Some of these results are doubtful; see the notes after them.", "values": {"energy_to_exchange_two_nearby_atoms_eV": null}, "structure": {"cell": {"a": 5.928}, "sites": [["Mg", "4a", 0, 0, 0], ["Se", "4c", 0.25, 0.25, 0.25]], "relaxed_in": "r²SCAN+rVV10", "starting_structure": "a calculated one from the Open Quantum Materials Database"}, "ground_state": {"method": "r²SCAN+rVV10", "program": "dft", "energy_above_hull_meV_per_atom": 24, "magnetic_order": "none"}, "notes_on_the_results": {"notes": ["Its energy isn't settled. No pair that was calculated stays exchanged: on relaxing, an atom goes back to its own site.", "The remaining notes are on the crystal's structure and ground state.", "The crystal lies 24 meV per atom above another structure of this formula, a measured one (COD 9008673) in space group Fm-3m."]}, "run_times": {"this_property": ["The learned potential PET-OMat, relaxations of a supercell with an antisite pair, 2 runs (64 atoms, 1 defect position): 29 s each on 16 vCPUs (Intel Xeon).", "r²SCAN+rVV10 relaxation in a fixed cell, 3 runs (64 atoms, 4 k-points): from 19 s (9 steps) to 3.9 min (30 steps) on 16 vCPUs, summing to 5.1 min.", "r²SCAN+rVV10 single point, 3 runs (64 atoms, 4 k-points, spin-polarised): 15 to 32 s each on 16 vCPUs, summing to 78 s.", "r²SCAN+rVV10 single point, 2 runs (2 atoms): 3 s (128 k-points) and 3 s (864 k-points) on 4 vCPUs.", "Together these used 2.0 vCPU-hours.", "Its runs, timed or not, include those on the perfect crystal."]}}